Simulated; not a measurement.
{"subject": "A step of wet etching: the Ge–Si bond of GeH₂(OH)–SiH₃, attacked in water by peracetic acid, as an oxidant, with 3 further water molecules", "context": "The cluster is a free molecule that stands for one site of SiGe, with no lattice to hold it. The etchant is met in mixtures of HF, H₂O₂ and acetic acid. Clusters and etchants are crossed systematically, so this needn't be a workable etch, and one step's rate isn't a film's etch rate.", "cluster_smiles": "[OH][GeH2:1][SiH3:2]", "etchant_smiles": "[OH:3][O:4]C(C)=O", "numbered_atoms": "1 is the centre, 2 leaves it, and 3 or an atom like it attacks, and parts from 4. Protons on N, O, S and halogens are free to move, so the names are of the starting forms.", "total_charge": 0, "method": {"search": "A learned potential (OrbMol-v2), with a correction for the solvent that we fitted to DFT, searched at random for the complexes, intermediates and saddles, with protons passing directly or by way of the other molecules. It kept only paths on which the named etchant breaks the named bond, though a water may bind the centre too, and which leave the cluster's other bonds whole. So an attack by another of the molecules, on another bond or on a capping group may be faster. Most of that search ran on a quicker network that we taught to copy the potential, which then refined the lowest. All structures are closed shells, so no path by way of radicals, or of the solid's own electrons and holes, was searched.", "structures_and_vibrations": "B3LYP-D4 in PySCF, in a C-PCM continuum of water with SMD's radii (but at least 2 Å for metals), then converged the lowest candidates, followed each saddle downhill to both its ends by relaxations in short steps, and gave the vibrations, by differences of its forces. Its basis is def2-SVP on H to F, and def2-TZVP on heavier atoms without the main groups' f functions, with diffuse functions on N, chalcogens and halogens. Every structure, vibration and energy here is from DFT or beyond. ", "energies": "Final energies are single points by PySCF, in the def2-TZVPD basis with density fitting, in SMD's continuum of water at 25 °C, with SMD18's radii for Br and I and at least 2 Å for each metal. Elements past Kr have def2's scalar-relativistic core potentials, and there is no other relativity, no spin–orbit coupling and no counterpoise correction. The second continuum is C-PCM, with 1.2 times the van der Waals radii (1.32 Å for H, and at least 2.4 Å for metals) and no surface tensions. The values in a vacuum are on the same structures. There most ions with two or more negative charges don't bind their last electrons, which only the basis holds in. CCSD(T) is a composite estimate of its basis limit in a vacuum, with ωB97M-V's solvation energy added: Hartree–Fock in quadruple zeta, MP2's correlation extrapolated from triple and quadruple zeta (both by PySCF), and Psi4's DLPNO-CCSD(T) less its local MP2 in triple zeta, with its normal cut-offs, but for a tight one on pairs and looser ones on triples. The bases are jun-cc-pV(n+d)Z for H, B to F and Al to Cl, cc-pwCVnZ for the d block, and aug-cc-pwCVnZ less its highest diffuse shell for the heavier p block, with core potentials from Cu on. The d block's outer cores and the heavier p block's d shells are correlated, and other cores are frozen. On 14 small reactions of ours, the local approximation was 0.014 eV (0.6% of their mean size) from canonical CCSD(T) on average, and at most 0.04 eV (3%), and bound every complex a little too weakly.", "charges_and_bond_orders": "Charges, Wiberg's bond orders (both in intrinsic atomic orbitals) and frontier levels are ωB97M-V's in SMD. Atoms are numbered by their lines in that point's own structure, and angles are in degrees.", "free_energies": "A free energy adds to each method's energy the zero-point and thermal terms of a rigid rotor and harmonic oscillator, with Grimme's free-rotor entropy for soft modes, at 1 mol/L. Each state is the lowest arrangement that was found for it, with no symmetry number or entropy of conformers, so values are for one bond. Changes of conformer and of hydrogen bonds, the moves of protons away from an intermediate's centre or within the reactants' and products' complexes, and a metal's uptake of water are all taken to be fast.", "barriers_and_rates": "The barrier is the largest rise in free energy along the path, from the separate reactants, their complex, or any intermediate that is reached before that rise's top. B3LYP-D4, with estimated thermal terms, judges which minima off the path are so reached. But where such a minimum seemed deep enough to raise the barrier, and its way in lay within about 30 kJ/mol of that top, ωB97M-V at 25 °C settles it for all methods. Every method's barrier is along the path that is lowest by ωB97M-V, which needn't be its own lowest. Rates are Eyring's, with no tunnelling or recrossing. The continuum is that of pure water at 25 °C at every temperature, which is a rough stand-in for a hot or concentrated bath, and its own entropy is counted in the energy. Bringing molecules together costs a gas's entropy here, so a barrier from the separate reactants probably grows too fast with temperature, by roughly 15 kJ/mol in 100 K, and these rates give no reliable activation energy."}, "known_errors": "These calculations missed their check against measurements, in every method. On 31 measured rates of molecules in water, ωB97M-V's barriers are 13 kJ/mol (17%) off on average, which is over a hundredfold in rate. It orders 49 of 53 clearly different pairs of molecules' rates rightly, but its differences are about as far off as the measured ones are large. Against 19 etch rates of Si, Ge and their compounds, each taken as one site's barrier, it's 27 kJ/mol (30%) off, and orders only 16 of 21 clear pairs rightly, so it doesn't predict selectivities. Its 22 activation energies are 30 kJ/mol (51%) too low on average. No molecule tested an oxidation, fluoride's attack on Si, or any bond of Si or Ge but Si–O, and nothing tested HfO₂, ZrO₂, a low-k film or any III–V compound but AlN. For bonds of Ge, ωB97M-V rightly makes SiGe slower than Si in TMAH, but with a barrier 40 kJ/mol (46%) too high. That of Ge in H₂O₂ is 57 (83%) too high, which wrongly makes it slower than Si there, though it really etches far faster. In our oxidations by peroxides, ωB97M-V is on average 14 kJ/mol (about 12% of the barrier) above CCSD(T) at 100 highest saddles whose O–O is over 1.7 Å, by up to 49, but on average level with it at 292 shorter ones. So a barrier with a long O–O is probably too high, and its choice between two mechanisms with unlike O–O lengths is unreliable. The products' complex is the lowest oxidised form that was found, which may lie further steps beyond the last saddle. In our own tests, three new searches in place of the one, with an earlier and less thorough way of following them up, moved 102 barriers by 4 kJ/mol (6%) on average, 13 of them by over 10, and by at most 26. Converging and vibrating the structures again in a triple-zeta basis on every atom moved 21 smaller cases' barriers by 1.2 kJ/mol (1.4%) on average, and by at most 4. The forces leave out the grid's response. Adding it, on a finer grid, moved 34 structures' free energies by 0.3 kJ/mol on average (0.4% of a typical barrier), and by at most 3.", "separate_reactants": {"about": "The zero of every level is the cluster alone at 1 mol/L, and the etchant together with its waters at 1 mol/L, each in the continuum.", "cluster": {"centre": "Ge2", "centre's_charge": 0.67, "centre's_neighbours": [{"atoms": "Ge2–Si3", "group": "SiH₃, which leaves", "length_ang": 2.39, "bond_order": 0.98, "charge": 0.43}, {"atoms": "Ge2–O1", "group": "OH", "length_ang": 1.836, "bond_order": 0.74, "charge": -0.9, "hydrogen_bonds_accepted": 0, "angle_from_the_leaving_atom": 104}, {"atoms": "Ge2–H5", "group": "H", "length_ang": 1.544, "bond_order": 0.93, "charge": -0.11, "angle_from_the_leaving_atom": 114}, {"atoms": "Ge2–H6", "group": "H", "length_ang": 1.544, "bond_order": 0.93, "charge": -0.11, "angle_from_the_leaving_atom": 114}], "highest_filled_eV": -10.157, "lowest_empty_eV": 1.017}, "etchant_with_its_waters": {"molecules": "C₂H₄O₃ + 3 H₂O", "highest_filled_eV": -11.032}}, "mechanism": "oxidation in several steps", "lowest_path_found": [{"point": "the reactants' complex", "molecules": "C₂H₄O₃ + GeSiH₆O + 3 H₂O", "free_energy_at_25_C_kJ_per_mol": {"ωB97M-V": 22.3, "PBE0-D3(BJ)": 18.7, "r²SCAN-D4": 19.2, "LC-ωPBE-D3(BJ)": 22.2, "ωB97M-V in C-PCM": 26.5}, "energy_without_thermal_terms_by_ωB97M-V_kJ_per_mol": -34.8, "centre": "Ge2", "centre's_charge": 0.65, "centre's_neighbours": [{"atoms": "Ge2–Si3", "group": "SiH₃, which leaves", "length_ang": 2.392, "bond_order": 0.99, "charge": 0.43}, {"atoms": "Ge2–O1", "group": "OH", "length_ang": 1.842, "bond_order": 0.71, "charge": -0.81, "hydrogen_bonds_accepted": 2, "angle_from_the_leaving_atom": 104}, {"atoms": "Ge2–H13", "group": "H", "length_ang": 1.542, "bond_order": 0.94, "charge": -0.1, "angle_from_the_leaving_atom": 114}, {"atoms": "Ge2–H14", "group": "H", "length_ang": 1.542, "bond_order": 0.94, "charge": -0.1, "angle_from_the_leaving_atom": 115}]}, {"point": "saddle 1", "what": "Between the two ends of its descents, Si3–O4 forms.", "unstable_mode_per_cm": "32i", "that_mode_mostly_changes": ["Si3–O4"], "free_energy_at_25_C_kJ_per_mol": {"ωB97M-V": 76.4, "PBE0-D3(BJ)": 73.5, "r²SCAN-D4": 66.9, "LC-ωPBE-D3(BJ)": 78.9, "ωB97M-V in C-PCM": 81.4}, "energy_without_thermal_terms_by_ωB97M-V_kJ_per_mol": 17.0, "centre": "Ge2", "centre's_charge": 0.63, "centre's_neighbours": [{"atoms": "Ge2–Si3", "group": "SiH₃, which leaves", "length_ang": 2.392, "bond_order": 0.96, "charge": 0.48}, {"atoms": "Ge2–O1", "group": "OH₂", "length_ang": 1.908, "bond_order": 0.6, "charge": -0.69, "hydrogen_bonds_accepted": 0, "angle_from_the_leaving_atom": 112}, {"atoms": "Ge2–H13", "group": "H", "length_ang": 1.54, "bond_order": 0.95, "charge": -0.08, "angle_from_the_leaving_atom": 115}, {"atoms": "Ge2–H14", "group": "H", "length_ang": 1.536, "bond_order": 0.96, "charge": -0.07, "angle_from_the_leaving_atom": 117}], "other_changing_bonds": [{"atoms": "Si3–O4", "length_ang": 2.576, "bond_order": 0.1}]}, {"point": "intermediate 1", "what": "an intermediate with the bond whole", "molecules": "GeSiC₂H₁₀O₄ + 3 H₂O", "free_energy_at_25_C_kJ_per_mol": {"ωB97M-V": 60.1, "PBE0-D3(BJ)": 56.6, "r²SCAN-D4": 47.8, "LC-ωPBE-D3(BJ)": 68.0, "ωB97M-V in C-PCM": 59.3}, "energy_without_thermal_terms_by_ωB97M-V_kJ_per_mol": 1.5, "centre": "Ge2", "centre's_charge": 0.54, "centre's_neighbours": [{"atoms": "Ge2–Si3", "group": "SiH₃(O), which leaves", "length_ang": 2.405, "bond_order": 0.88, "charge": 0.6}, {"atoms": "Ge2–O1", "group": "OH₂", "length_ang": 1.94, "bond_order": 0.55, "charge": -0.69, "hydrogen_bonds_accepted": 0, "angle_from_the_leaving_atom": 121}, {"atoms": "Ge2–H13", "group": "H", "length_ang": 1.544, "bond_order": 0.96, "charge": -0.09, "angle_from_the_leaving_atom": 113}, {"atoms": "Ge2–H14", "group": "H", "length_ang": 1.543, "bond_order": 0.96, "charge": -0.08, "angle_from_the_leaving_atom": 116}]}, {"point": "saddle 2", "what": "Between the two ends of its descents, Ge2–O4 forms, Ge2–Si3 breaks, O4–O5 breaks, H18 moves from O1 to O11 and H27 moves from O11 to O8.", "unstable_mode_per_cm": "472i", "that_mode_mostly_changes": ["O4–O5", "Ge2–O4"], "free_energy_at_25_C_kJ_per_mol": {"ωB97M-V": 79.5, "PBE0-D3(BJ)": 67.1, "r²SCAN-D4": 38.7, "LC-ωPBE-D3(BJ)": 101.7, "ωB97M-V in C-PCM": 80.1}, "energy_without_thermal_terms_by_ωB97M-V_kJ_per_mol": 23.8, "centre": "Ge2", "centre's_charge": 0.52, "centre's_neighbours": [{"atoms": "Ge2–Si3", "group": "SiH₃(O), which leaves", "length_ang": 2.478, "bond_order": 0.71, "charge": 0.71}, {"atoms": "Ge2–O1", "group": "OH₂", "length_ang": 1.946, "bond_order": 0.54, "charge": -0.69, "hydrogen_bonds_accepted": 0, "angle_from_the_leaving_atom": 128}, {"atoms": "Ge2–O4", "group": "O(O)(Si)", "length_ang": 2.674, "bond_order": 0.16, "charge": -0.56, "hydrogen_bonds_accepted": 1, "angle_from_the_leaving_atom": 40}, {"atoms": "Ge2–H13", "group": "H", "length_ang": 1.547, "bond_order": 0.95, "charge": -0.09, "angle_from_the_leaving_atom": 109}, {"atoms": "Ge2–H14", "group": "H", "length_ang": 1.546, "bond_order": 0.95, "charge": -0.09, "angle_from_the_leaving_atom": 113}], "other_changing_bonds": [{"atoms": "O1–H18", "length_ang": 1.024, "bond_order": 0.66}, {"atoms": "O4–O5", "length_ang": 1.603, "bond_order": 0.78}, {"atoms": "O11–H18", "length_ang": 1.544, "bond_order": 0.18}]}, {"point": "the products' complex", "molecules": "GeSiH₆O₂ + C₂H₄O₂ + 3 H₂O", "free_energy_at_25_C_kJ_per_mol": {"ωB97M-V": -435.3, "PBE0-D3(BJ)": -418.3, "r²SCAN-D4": -424.2, "LC-ωPBE-D3(BJ)": -431.2, "ωB97M-V in C-PCM": -429.8}, "energy_without_thermal_terms_by_ωB97M-V_kJ_per_mol": -499.9, "centre": "Ge2", "centre's_charge": 1.18, "centre's_neighbours": [{"atoms": "Ge2–Si3", "group": "SiH₃(O), which leaves", "length_ang": 3.194, "bond_order": 0, "charge": 1.01}, {"atoms": "Ge2–O1", "group": "OH", "length_ang": 1.802, "bond_order": 0.76, "charge": -0.84, "hydrogen_bonds_accepted": 1}, {"atoms": "Ge2–O4", "group": "O(Si)", "length_ang": 1.816, "bond_order": 0.69, "charge": -0.97, "hydrogen_bonds_accepted": 1}, {"atoms": "Ge2–H13", "group": "H", "length_ang": 1.525, "bond_order": 0.93, "charge": -0.08}, {"atoms": "Ge2–H14", "group": "H", "length_ang": 1.527, "bond_order": 0.92, "charge": -0.09}]}], "barrier": {"at_25_C_kJ_per_mol": {"ωB97M-V": 79.5, "PBE0-D3(BJ)": 73.5, "r²SCAN-D4": 66.9, "LC-ωPBE-D3(BJ)": 101.7, "ωB97M-V in C-PCM": 81.4}, "range_over_the_methods_kJ_per_mol": 34.8, "that_range_as_percent_of_ωB97M-V's_barrier": 44, "by_ωB97M-V_it_runs": "from the separate reactants to saddle 2", "its_parts_by_ωB97M-V_kJ_per_mol": {"energy_in_a_vacuum": 10.6, "the_continuum": 13.1, "zero_point_energy": 3.0, "thermal_enthalpy": -0.9, "minus_T_times_entropy": 53.6}, "the_same_rise_by_the_structures'_B3LYP-D4_kJ_per_mol": 63.7}, "rates": [{"celsius": 25, "barrier_by_ωB97M-V_kJ_per_mol": 79.5, "log10_of_the_rate_per_second_with_1_mol_per_L_of_etchant": {"ωB97M-V": -1.1, "PBE0-D3(BJ)": -0.1, "r²SCAN-D4": 1.1, "LC-ωPBE-D3(BJ)": -5.0, "ωB97M-V in C-PCM": -1.5}, "log10_of_the_dilute_rate_constant_from_the_separate_reactants_by_ωB97M-V_L_per_mol_s": -1.1}, {"celsius": 80, "barrier_by_ωB97M-V_kJ_per_mol": 89.7, "log10_of_the_rate_per_second_with_1_mol_per_L_of_etchant": {"ωB97M-V": -0.4, "PBE0-D3(BJ)": 0.4, "r²SCAN-D4": 1.4, "LC-ωPBE-D3(BJ)": -3.7, "ωB97M-V in C-PCM": -0.8}}], "net_reaction": {"about": "That bond's reaction with the neutral reagent, between separate molecules in the continuum with no explicit water, each at 1 mol/L but for water, which is pure. The path's own products may differ from these, as by taking up water. Against eight measured equilibria, ωB97M-V's net reactions are 28 kJ/mol (109%) too favourable for the four in which HF replaces a borate's OH, and 6 (47%) off on average for the rest.", "smiles": "CC(=O)OO + [OH][GeH2][SiH3] >> CC(=O)O + [OH][GeH2][O][SiH3]", "free_energy_at_25_C_kJ_per_mol": {"ωB97M-V": -454.2, "PBE0-D3(BJ)": -430.9, "r²SCAN-D4": -436.2, "LC-ωPBE-D3(BJ)": -448.9, "CCSD(T)": -459.7, "ωB97M-V in C-PCM": -450.5}, "energy_without_thermal_terms_by_ωB97M-V_kJ_per_mol": -461.7}, "other_saddles_or_held_points": {"about": "These are the structures' own B3LYP-D4 energies, with no thermal terms, above the reactants' complex. None is on the paths above.", "list": [{"between": ["intermediate 1", "an intermediate with the bond whole"], "is_a_saddle": true, "energy_kJ_per_mol": 49.6, "changing_bonds_ang": ["O–H 1.24", "O–H 1.18"]}, {"between": ["the reactants' complex", "an intermediate with the bond whole"], "is_a_saddle": true, "energy_kJ_per_mol": 50.1, "changing_bonds_ang": ["Si–O 2.21"]}, {"between": ["the products' complex", "an intermediate with the bond whole"], "is_a_saddle": true, "energy_kJ_per_mol": 59.3, "changing_bonds_ang": ["Ge–Si 2.49", "Ge–O 2.66", "Si–O 1.82", "O–O 1.59"]}, {"between": ["the reactants' complex", "the products' complex"], "is_a_saddle": true, "energy_kJ_per_mol": 62.2, "changing_bonds_ang": ["Ge–Si 2.50", "Ge–O 2.50", "Si–O 1.83", "O–O 1.56"]}]}, "starts_in_the_search": 8164, "series": ["Ge–SiH₃, with H or OH on the centre, in which what changes is the number of OH groups on the centre", "MH₂(OH)–M′H₃, in which what changes is the elements M and M′", "GeH₂(OH)–SiH₃ with each etchant"], "structures_ang": {"the separate cluster": ["O 0.934 -1.454 -1.025", "Ge 0.444 0.295 -0.756", "Si -0.856 0.219 1.249", "H 1.469 -1.551 -1.828", "H -0.347 0.748 -2.002", "H 1.740 1.126 -0.638", "H -2.026 -0.675 1.054", "H -1.332 1.587 1.578", "H -0.026 -0.295 2.367"], "the reactants' complex": ["O 0.790 1.094 -0.309", "Ge 1.120 1.910 1.308", "Si -0.350 0.807 2.839", "O -1.566 0.611 -1.278", "O -2.296 0.184 -0.126", "C -2.377 -1.163 -0.005", "C -3.253 -1.532 1.153", "O -1.813 -1.938 -0.750", "O 1.091 -1.624 -0.643", "O 2.394 1.594 -2.419", "O 2.343 -1.081 -3.024", "H 1.402 1.380 -1.042", "H 2.617 1.682 1.594", "H 0.845 3.414 1.109", "H -1.716 1.375 2.750", "H 0.168 0.993 4.218", "H -0.388 -0.640 2.515", "H -0.654 0.833 -0.884", "H -2.711 -2.251 1.784", "H -4.149 -2.033 0.754", "H -3.552 -0.656 1.741", "H 0.163 -1.889 -0.778", "H 1.021 -0.668 -0.411", "H 2.478 0.646 -2.694", "H 3.290 1.869 -2.173", "H 3.198 -1.537 -3.040", "H 1.904 -1.381 -2.187"], "saddle 1": ["O -2.316 -0.151 -0.873", "Ge -1.546 -1.838 -1.321", "Si 0.831 -1.695 -1.550", "O 0.409 -0.082 0.413", "O 1.744 0.281 0.788", "C 2.136 1.470 0.352", "C 3.544 1.788 0.766", "O 1.432 2.226 -0.310", "O -0.725 -1.009 2.545", "O -2.995 0.012 1.581", "O -0.957 1.882 -1.574", "H -2.607 -0.068 0.115", "H -2.314 -2.146 -2.619", "H -2.087 -2.687 -0.161", "H 1.336 -0.402 -2.054", "H 1.042 -2.654 -2.690", "H 1.591 -2.283 -0.428", "H -1.770 0.686 -1.134", "H 3.989 0.983 1.365", "H 4.146 1.954 -0.140", "H 3.538 2.725 1.344", "H -1.415 2.720 -1.407", "H -0.687 -1.977 2.512", "H -3.765 -0.547 1.770", "H -0.218 -0.689 1.721", "H -2.220 -0.424 2.038", "H -0.118 1.925 -1.047"], "intermediate 1": ["O -2.488 -0.246 -0.888", "Ge -1.430 -1.710 -1.598", "Si 0.947 -1.791 -1.240", "O 0.663 -0.278 -0.091", "O 1.936 0.208 0.409", "C 2.086 1.530 0.284", "C 3.410 1.982 0.827", "O 1.244 2.271 -0.197", "O -0.511 -0.818 2.311", "O -3.083 -0.636 1.581", "O -1.293 2.005 -1.212", "H -2.757 -0.365 0.094", "H -1.801 -1.557 -3.089", "H -2.244 -2.882 -1.012", "H 1.878 -0.991 -2.083", "H 0.840 -3.001 -2.214", "H 1.551 -2.559 -0.115", "H -2.029 0.664 -0.981", "H 4.038 1.140 1.139", "H 3.921 2.570 0.050", "H 3.221 2.644 1.686", "H -1.749 2.764 -0.815", "H -0.230 -1.709 2.568", "H -2.164 -0.711 1.959", "H -0.085 -0.657 1.430", "H -3.483 0.136 2.010", "H -0.390 2.000 -0.811"], "saddle 2": ["O -2.463 -0.012 -0.985", "Ge -1.436 -1.528 -1.644", "Si 0.996 -1.941 -1.407", "O 0.693 -0.486 -0.406", "O 2.038 0.042 0.287", "C 2.000 1.330 0.559", "C 3.254 1.795 1.255", "O 1.064 2.080 0.301", "O -2.979 -0.204 1.532", "O -0.460 -0.959 2.100", "O -1.114 2.145 -1.324", "H -2.708 -0.089 0.006", "H -1.790 -1.393 -3.144", "H -2.301 -2.654 -1.032", "H 1.974 -1.338 -2.354", "H 0.512 -3.106 -2.306", "H 1.639 -2.768 -0.348", "H -1.965 0.875 -1.106", "H 4.012 1.005 1.324", "H 3.656 2.660 0.706", "H 2.976 2.131 2.266", "H -1.567 2.954 -1.040", "H -3.586 -0.933 1.732", "H -0.056 -0.806 1.215", "H -2.085 -0.502 1.852", "H 0.015 -0.363 2.699", "H -0.321 2.066 -0.740"], "the products' complex": ["O -0.510 1.020 -1.700", "Ge -1.888 -0.139 -1.612", "Si -0.732 -2.560 0.119", "O -1.582 -1.167 -0.147", "O 1.900 0.093 -1.423", "C 2.308 -0.241 -0.213", "C 3.653 -0.907 -0.193", "O 1.637 -0.044 0.798", "O -0.203 1.728 1.961", "O -0.918 3.196 -0.186", "O -2.460 0.119 2.151", "H -0.666 1.854 -1.173", "H -3.182 0.614 -1.321", "H -1.780 -1.036 -2.843", "H -0.344 -2.589 1.548", "H -1.583 -3.739 -0.181", "H 0.475 -2.614 -0.741", "H -2.242 -0.369 1.324", "H 4.014 -1.017 0.836", "H 4.371 -0.329 -0.794", "H 3.558 -1.901 -0.659", "H 0.418 1.114 1.515", "H -1.018 1.191 2.101", "H -0.638 2.756 0.663", "H -0.267 3.896 -0.341", "H -3.278 0.598 1.949", "H 0.957 0.474 -1.439"]}, "run_times": ["search by a learned potential (OrbMol-v2) plus a model of solvation (27 atoms): 787 s on 32 vCPUs (Intel Xeon).", "convergence of saddles, with the descents to their ends, by B3LYP-D4 in C-PCM water, in PySCF, 6 runs (27 atoms): 275 to 878 s each on 8 vCPUs (AMD EPYC, Intel Xeon).", "relaxation of the lowest candidates by B3LYP-D4 in C-PCM water, in PySCF, 3 runs (27 atoms): 516 to 533 s each on 8 vCPUs (AMD EPYC).", "vibrations by B3LYP-D4 in C-PCM water, in PySCF, 6 runs (18 to 27 atoms): 214 to 1,378 s each on 16 vCPUs (AMD EPYC, Intel Xeon).", "search by a learned potential (OrbMol-v2) plus a model of solvation, 4 runs (8 to 10 atoms): 22 to 279 s each on 4 vCPUs (AMD EPYC).", "relaxation of the lowest candidates by B3LYP-D4 in C-PCM water, in PySCF, 5 runs (8 to 18 atoms): 30 to 246 s each on 4 vCPUs (AMD EPYC).", "vibrations by B3LYP-D4 in C-PCM water, in PySCF, 4 runs (8 to 10 atoms): 50 to 107 s each on 4 vCPUs (AMD EPYC).", "search by a learned potential (OrbMol-v2) plus a model of solvation (18 atoms): 634 s on 16 vCPUs (AMD EPYC).", "def2-TZVPD single points in PySCF, in four functionals in SMD water, and in ωB97M-V also in C-PCM and a vacuum, 10 runs (8 to 27 atoms): 44 to 1,304 s each on 4 vCPUs (AMD EPYC, Intel Xeon)."]}